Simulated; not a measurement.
{"formula": "Sr2CaZn6", "space_group": "P6/mmm", "property": "optical response and colour of a metal", "method": {"name": "r²SCAN", "program": "our DFT code", "known_error": "In our tests on 21 metals, its reflectance near 633 nm missed the measured one by 4 percentage points in the median, but by 19 to 28 in copper, TiN and AuAl₂, and in an earlier test by 38 in VN."}, "notes": ["The spectrum is that of independent particles, without local fields or spin–orbit coupling. The free electrons' damping isn't calculated, but taken as 0.1 eV. The transitions between bands are smeared by 0.1 eV, and their lifetimes, which would smooth peaks and dips, are left out.", "A reflectance is a flat surface's at normal incidence, and the colour is that of its mirror reflection in daylight. They and ε are means over polarisations. The film is free-standing and has that mean ε, and the sunlight is AM1.5G. The sphere is far smaller than the wavelength, and a value for a range is a mean over photon energy.", "The lowest plasmon is taken as the first energy at which ε₁ rises through zero with an ε₂ under 2, or under 5 if that zero is sharp. The strongest peak of energy loss can lie far higher. Over 8 eV ε₁ often grazes zero, so the plasmon can be many eV wide, and another zero could have counted. Its energy hasn't been tested against measurement."], "structure": {"cell": {"a": 7.702, "c": 4.202}, "sites": [["Sr", "2c", "1/3", "2/3", 0], ["Ca", "1a", 0, 0, 0], ["Zn", "6k", 0.3293, 0, 0.5]], "relaxed_in": "r²SCAN", "starting_structure": "a calculated one from the Alexandria database"}, "values": {"unscreened_plasma_energy_of_free_electrons_eV": 5.81, "least_unscreened_plasma_energy_over_polarisations_eV": 5.49, "polarisation_of_plasmon_and_onset": "none, as they are those of the mean ε", "lowest_plasmon_eV": 10.63, "interband_onset_eV": null, "reflectance_percent": {"450 nm": 66, "550 nm": 66, "633 nm": 74, "650 nm": 78}, "permittivity_at_633_nm": {"ε1": -13, "ε2": 6.2}, "interband_ε2": {"0.5 eV": 54, "0.75 eV": 15, "1 eV": 16, "1.25 eV": 17, "1.5 eV": 16, "2 eV": 5.6, "3 eV": 3.4, "5 eV": 3.7}, "plasmonic_quality_−ε1/ε2_at_633_nm": 2.1, "colour_CIELAB": {"L*": 86, "a*": 3, "b*": 2, "C*": 3}, "sunlight_absorbed_by_an_opaque_piece_percent": 25, "daylight_through_a_10_nm_film_percent": 51, "width_of_hyperbolic_range_eV": 0.0, "absorption_of_a_small_sphere_in_water_um2_per_um3": {"400 to 700 nm": 43, "700 to 1350 nm": 4.5}, "mean_interband_ε2_from_800_to_2500_nm": 19}, "ground_state": {"method": "r²SCAN", "program": "our DFT code", "energy_above_hull_meV_per_atom": 18, "magnetic_order": "none"}, "repeats": [{"of": "a metal's optical spectrum", "report": ["Where the record gives no value, any figure that this repeat has for it isn't a value either.", "Optical spectrum by independent particles, in VASP with r²SCAN, on the structure that r²SCAN relaxed in our DFT code, without local fields or spin–orbit coupling. It takes from our DFT code what the highest bands add to ε₁. The free electrons' damping isn't calculated, but taken as 0.1 eV. VASP smears the transitions by 0.21 eV, against 0.1 in our DFT code, so more of the lowest ones' absorption can show at 0.5 eV.", "The free electrons' plasma energy is 5.58 eV (5.8 across c and 5.2 along c). With the other transitions, the lowest plasmon lies at 10.67 eV, where the mean ε₁ rises through zero and ε₂, with the free electrons' part, is 0.47.", "The transitions between bands give a mean ε₂ of 59 at 0.5 eV, 16 at 1 eV, 6.1 at 2 eV, 3.5 at 3 eV and 3.6 at 5 eV. Up to 8 eV, it has a peak of 4.8 at 3.8 eV. It is already over 1 at 0.3 eV, the lowest energy that is looked at, so no onset is given. A clear window, in which it stays under 1 just above the plasmon, is looked for only where the plasmon lies under 5 eV.", "At 633 nm (1.96 eV) the mean ε is −14 + 7.1i, so that −ε₁/ε₂ is 1.9, and a flat surface reflects 72%, as a mean over polarisations. By axis, ε is −19 + 9.3i across c and −2.5 + 2.8i along c. By axis it reflects 83% across c and 51% along c, a contrast of 33 points by the unrounded values.", "It reflects 65% at 450 nm, 66% at 550 nm and 74% at 650 nm. In daylight that is a lightness L* of 85, with a* = 2 (red is positive and green negative) and b* = 2 (yellow is positive and blue negative), for a chroma of 3.", "An opaque piece absorbs 25% of sunlight (AM1.5G), and a free film 10 nm thick, with its ε averaged over directions, would pass 51% of daylight.", "A sphere of it in water, far smaller than the wavelength, has a cross-section for absorption, in μm² for each μm³, of 40 from 400 to 700 nm and 5.1 from 700 to 1350 nm, as means over photon energy. Between 0.5 and 5 eV its most prominent peak is at 3.01 eV, where it is 123 and ε is −3.7 + 1.9i for the polarisation that absorbs most. The sphere's plasmon needs ε₁ near −3.5 and a small ε₂.", "From 800 to 2500 nm the transitions between bands give a mean ε₂ of 21. Within that range their ε₂ is 59 at 0.5 eV, 20 at 0.75 eV, 16 at 1 eV, 17 at 1.25 eV and 15 at 1.5 eV.", "From 4.42 eV to 5.65 eV, ε₁ is negative for one polarisation and positive for another, and that is the widest of several such stretches. But to count as hyperbolic it has to be larger in size than ε₂ in both, and no such range is 0.05 eV wide. Within that stretch it comes nearest at 4.76 eV, where ε is −2.0 + 3.8i across c and 0.64 + 3.8i along c.", "These values are from the mean of the spectra on several k-meshes, whose plasma energies are 5.3, 5.7 and 5.7 eV."]}], "notes_on_the_results": {"notes": ["The free electrons' plasma energy is 5.81 eV (6.0 across c and 5.5 along c). With the transitions between bands, the lowest plasmon lies at 10.63 eV, where the mean ε₁ rises through zero and ε₂, with the free electrons' part, is 0.47.", "Up to 8 eV, the mean ε₂ of the transitions between bands has local peaks of 17 at 1.2 eV and 4.9 at 4.0 eV. It is already over 1 at 0.3 eV, the lowest energy that is looked at, so no onset is given. A clear window, in which it stays under 1 just above the plasmon, is looked for only where the plasmon lies under 5 eV.", "At 633 nm, by axis, ε is −18 + 8.0i across c and −2.9 + 2.6i along c. Depending on the polarisation, it reflects 84% across c and 55% along c, a contrast of 29 points.", "Between 0.5 and 5 eV, a small sphere of it in water absorbs with its most prominent peak at 3.01 eV, where its cross-section for each volume is 148 μm² per μm³ and ε is −3.6 + 1.6i for the polarisation that absorbs most. The sphere's plasmon needs ε₁ near −3.5 and a small ε₂.", "From 2.27 eV to 3.07 eV, ε₁ is negative for one polarisation and positive for another, and that is the widest of several such stretches. But to count as hyperbolic it has to be larger in size than ε₂ in both, and no such range is 0.05 eV wide. Within that stretch it comes nearest at 2.60 eV, where ε is −8.2 + 2.5i across c and 0.82 + 6.1i along c."]}, "run_times": {"this_property": ["Our DFT code, r²SCAN single point with independent-particle optics (9 atoms, 360 k-points, 130 bands, k·p interpolation between the k-points): 92 s on 4 vCPUs (AMD EPYC)."]}}